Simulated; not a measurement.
{"formula": "SrZrTeO6", "space_group": "P312", "property": "large polarons", "method": {"name": "r²SCAN, by Fröhlich's model and Feynman's solution of it, from the band masses, the Born charges and the vibrations at Γ", "program": "dft", "known_error": "In our tests on six simple semiconductors and halides, the electrons' coupling lay within 20% of the value that follows from measurements in five (listed by Devreese, arXiv:cond-mat/0004497) and was half of it in CuCl (whose measured phonon we took from memory), and holes, edges of d or f bands and compounds of Pb, Bi or Po weren't tested."}, "notes": ["Spin–orbit coupling is left out. Where an edge is made of the levels of Te, other than s levels, it can change that carrier's mass severalfold, and the other values change with the mass.", "Masses are in electron masses, at the polar phonons' energy from each band edge, and α is the Fröhlich coupling. The model leaves out short-range forces, which can trap a carrier whatever its α.", "The remaining notes are on the crystal's structure and ground state.", "The gap in r²SCAN is typically 20 to 30% too narrow, by our tests."], "values": {"electron_frohlich_coupling": 2.56, "electron_polaron_binding_meV": 154, "electron_polaron_mass_m_e": 1.0, "hole_frohlich_coupling": 8.76, "hole_polaron_binding_meV": null, "hole_polaron_mass_m_e": null, "mean_longitudinal_polar_phonon_meV": 59}, "structure": {"cell": {"a": 5.414, "c": 5.272}, "sites": [["Sr", "1a", 0, 0, 0], ["Zr", "1d", "1/3", "2/3", 0.5], ["Te", "1f", "2/3", "1/3", 0.5], ["O", "6l", 0.3885, 0.0238, 0.7062]], "relaxed_in": "r²SCAN", "starting_structure": "a calculated one, made by putting other elements into a structure from the Materials Project or the Crystallography Open Database and relaxing it with the learned potential PET-OMat"}, "ground_state": {"method": "r²SCAN", "program": "dft", "energy_above_hull_meV_per_atom": 25, "magnetic_order": "none"}, "notes_on_the_results": {"notes": ["ε∞ is 3.41 and ε₀ is 11.2, and 1/ε∞ − 1/ε₀, as a mean over directions, is 0.205. The longitudinal polar modes that screen most lie between 19 and 89 meV. One mean stands for them only roughly.", "Electrons, at Γ: the conductivity mass is 0.61, and α uses ⟨√m⟩² = 0.60. Summed over the polar modes, α is 2.56, and with a mean phonon of 58 meV the length √(ħ/2mω) is 10.4 Å. The polaron is bound by 154 meV, and its mass is 1.0.", "Holes, at M: the conductivity mass is 8.9, and α uses ⟨√m⟩² = 7.2. Summed over the polar modes, α is 8.76, and with a mean phonon of 59 meV the length √(ħ/2mω) is 3.0 Å. The polaron is bound by 648 meV, and its mass is 500. The polaron's binding and mass count as no value, since so strongly coupled a carrier may well trap itself and hop, which a large polaron's model doesn't describe. Many carriers would lie further from the edge than the band was followed, so the conductivity mass and the polaron's mass are rough. Another valley at Γ, 0.08 eV further from the gap, is left out.", "Each band within 0.12 eV of an edge is calculated out to 0.4 Å⁻¹ from it, and interpolated smoothly between the calculated directions. The conductivity mass is from the carriers' mean squared speed in those bands, by Boltzmann's weights. Their kT is set to two fifths of the phonons' energy, so that a parabolic band's current would be carried at that energy.", "For the coupling and the range of masses, a band is taken as a parabola in each direction, which understates α and the polaron's mass where it flattens further out. Where it doesn't reach the phonons' energy, the parabola is fitted where it comes nearest to that, and is rough. In the coupling, a split-off band counts by its Boltzmann factor at 300 K, or is left out if it's over 0.04 eV away and flat in some direction. A polaron's mass is the conductivity mass times the factor that Feynman's whole solution gives for the ellipsoid that best fits its band."]}, "run_times": {"this_property": ["r²SCAN DFPT Γ-point phonons, permittivity and Born charges with their ground state (9 atoms, 81 k-points, further k-points of its own for the field's response): 53 s on 4 vCPUs (Intel Xeon Platinum 8259CL).", "r²SCAN single point with band energies, 5 runs (9 atoms, 81 k-points): from 5 s (bands at 9 k-points) to 15 s (bands at 98 k-points) on 4 vCPUs (Intel Xeon), summing to 44 s.", "Together these used 6.5 vCPU-minutes."]}}